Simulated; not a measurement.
{"formula": "MgZnS2", "space_group": "Pna2_1", "property": "orbital make-up of the electronic states", "method": {"name": "r²SCAN, with Löwdin's projections of the states", "program": "our DFT code", "known_error": "In our tests on 61 crystals, our DFT code and VASP agreed within 0.05 eV on a centre and 1 point on a share nine times in ten, but another choice of orbitals often changes a share by 10 to 60% of itself, and typically moves a centre by 0.1 eV, or by 0.3 for an early metal's d and 0.7 for a metal's p."}, "notes": ["Our DFT code projects the states on free atoms' orbitals, made orthogonal by Löwdin's method, and our own script averages over energy, so counts and shares are approximate.", "A shell's centre is the mean energy of the middle 80% of its filled states, over all its element's atoms, and its marks are the means around their 10% and 90% points. Its count includes its share of the bonds, so a formally empty shell has one too.", "In our tests against measurement (in arXiv:1505.05245 and arXiv:2007.11150), r²SCAN put the d states of Zn and Cd 1.6 to 3.2 eV too high.", "Energies are from the valence-band top, and states are counted down to −17 eV. A shell may have gaps between its marks, so its centre is a mean and needn't be a level. Weight in a distant band can pull a mark far out, and the centre too.", "The shares of the highest filled and the lowest empty state are means over any states that are degenerate with them. Those within 0.3 eV can differ, since a flatter band nearby can outweigh that state.", "The remaining notes are on the crystal's structure and ground state.", "The gap in r²SCAN is typically 20 to 30% too narrow, by our tests."], "caution": "Some of these results are doubtful; see the notes after them.", "values": {"filled_shells": {"Zn 3d": {"electrons_per_atom": 10.0, "centre_eV": -5.62, "lower_mark_eV": -5.8, "upper_mark_eV": -4.8}, "S 3p": {"electrons_per_atom": 5.4, "centre_eV": -1.88, "lower_mark_eV": -4.3, "upper_mark_eV": -0.6}}, "shares_within_0.3_eV_of_the_valence_band_top_percent": {"S 3p": 92, "Zn 3d": 6, "the rest": 2}, "shares_within_0.3_eV_of_the_conduction_band_bottom_percent": {"S 3p": 5, "the rest": 95}, "shares_of_the_highest_filled_state_percent": {"S 3p": 93, "Zn 3d": 6, "the rest": 2}, "shares_of_the_lowest_empty_state_percent": {"S 3p": 1, "the rest": 99}}, "structure": {"cell": {"a": 6.774, "b": 7.842, "c": 6.363}, "sites": [["Mg", "4a", 0.0871, 0.1236, 0], ["Zn", "4a", 0.0802, 0.6258, 0.0021], ["S", "4a", 0.0743, 0.6183, 0.3703], ["S", "4a", 0.091, 0.1321, 0.3857]], "relaxed_in": "r²SCAN", "starting_structure": "a calculated one from the Alexandria database"}, "ground_state": {"method": "r²SCAN", "program": "our DFT code", "energy_above_hull_meV_per_atom": 23, "magnetic_order": "none"}, "notes_on_the_results": {"notes": ["The rest of the states lies in shells that aren't named, such as most elements' outer s, or in no orbital, as between the atoms. At the conduction-band bottom it is so large that the named shells are a poor description. Most metals' empty p shells aren't projected on, so their neighbours' counts and shares take in part of that weight."]}, "run_times": {"this_property": ["Our DFT code, r²SCAN single point with density of states (16 atoms, 4×4×4 k-mesh, 504-point k-mesh for the density of states): 37 s on 16 vCPUs (AMD EPYC)."]}}